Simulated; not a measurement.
{"formula": "ZnAs2", "space_group": "I4_122", "property": "Raman spectrum", "method": {"name": "harmonic modes at Γ, from force constants, Born charges and Raman tensors by perturbation theory in r²SCAN, with Placzek's formula for a powder's areas at 532 nm and 300 K, off resonance", "program": "The DFT code, with our own scripts for the modes, their symmetries and their areas", "known_error": "In our tests on 40 insulators, half of 110 measured Raman lines were met within 1.4%, and nine in ten within 7%; the line of largest area was the one that is measured strongest in 8 of 10 crystals (whose spectra we took from memory), and no efficiency was set against a measured one."}, "notes": ["Strongest means of largest area. Widths aren't calculated, and a narrow line may stand taller.", "Only a few kinds of bond are examined in naming a mode's motion, so it may also stretch others.", "Polar modes are given at their transverse frequencies, with only the Raman area that is scattered within about 15 cm⁻¹ of those. Their longitudinal and oblique waves scatter at other frequencies, and are left out of the lines, the total and the shares.", "Stability away from Γ wasn't calculated."], "caution": "Some of these results are doubtful; see the notes after them.", "values": {"lines_allowed_by_symmetry": 9, "strongest_line_cm-1": 229, "strongest_line_percent_of_area": 46, "strongest_line_efficiency_1e-9_per_cm_per_sr": 35000, "total_efficiency_1e-9_per_cm_per_sr": 77000, "lines": [{"frequency_cm-1": 74, "symmetry": "E", "area_percent_of_strongest": 1, "kinetic_energy_and_motion": "Zn 67%, As 33%"}, {"frequency_cm-1": 128, "symmetry": "B1", "area_percent_of_strongest": "<1", "kinetic_energy_and_motion": "As 85%, Zn 15%"}, {"frequency_cm-1": 145, "symmetry": "E", "area_percent_of_strongest": 8, "kinetic_energy_and_motion": "Zn 84%, As 16%"}, {"frequency_cm-1": 155, "symmetry": "B1", "area_percent_of_strongest": 2, "kinetic_energy_and_motion": "Zn 85%, As 15%; stretches Zn–As"}, {"frequency_cm-1": 186, "symmetry": "B2", "area_percent_of_strongest": 23, "kinetic_energy_and_motion": "As 100%; stretches Zn–As"}, {"frequency_cm-1": 195, "symmetry": "E", "area_percent_of_strongest": 2, "kinetic_energy_and_motion": "As 84%, Zn 16%; stretches Zn–As"}, {"frequency_cm-1": 229, "symmetry": "A1", "area_percent_of_strongest": 100, "kinetic_energy_and_motion": "As 100%; stretches As–As"}, {"frequency_cm-1": 248, "symmetry": "E", "area_percent_of_strongest": 51, "kinetic_energy_and_motion": "As 98%; stretches As–As"}, {"frequency_cm-1": 267, "symmetry": "B2", "area_percent_of_strongest": 30, "kinetic_energy_and_motion": "As 100%; stretches As–As"}], "optical_modes_by_where_symmetry_allows_them": {"Raman": "A1 + 2B1 + 2B2", "infrared": "2A2", "Raman and infrared": "4E"}, "mean_electronic_permittivity": 14.28}, "structure": {"cell": {"a": 7.655, "c": 4.396}, "sites": [["Zn", "4a", 0, 0, 0], ["As", "8f", 0.4504, 0.25, 0.125]], "relaxed_in": "r²SCAN", "starting_structure": "a calculated one from the Alexandria database"}, "ground_state": {"method": "r²SCAN", "program": "dft", "energy_above_hull_meV_per_atom": 82, "magnetic_order": "none"}, "notes_on_the_results": {"notes": ["In the vibration at 229 cm⁻¹, with the largest move of an atom taken as 0.1 Å, the first-order changes of length include +0.13 Å for As–As (2.43 Å long).", "With a least direct gap of only 1.10 eV in r²SCAN, the Raman strengths are rough, and in our test a gap of 1.2 eV gave ZnO the wrong strongest line. They grow fast as a gap narrows, so any error in the gap shows in them, and a laser of 2.33 eV that is near the real gap, or above it, gives other strengths, by resonance.", "The remaining notes are on the crystal's structure and ground state.", "The crystal lies 82 meV per atom above another structure of this formula, a measured one (COD 2106677) in space group P2_1/c.", "At its size, the gap in r²SCAN is typically 20 to 40% too narrow, by our tests, and can be under half the real one."]}, "run_times": {"this_property": ["r²SCAN DFPT Γ-point phonons, permittivity and Born charges with their ground state (6 atoms, 160 k-points, 360-point k-mesh for the density and further k-points of its own for the field's response): 3.0 min on 16 vCPUs (Intel Xeon).", "r²SCAN DFPT Raman tensors and χ⁽²⁾ with their ground state (6 atoms, 81 k-points, 648-point k-mesh for the density and further k-points of its own for the field's response): 8.9 min on 16 vCPUs (Intel Xeon).", "Together these used 3.2 vCPU-hours."]}}